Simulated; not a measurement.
{"series": "Nb on La's site in different crystals", "what_changes": "the host, in order of its band gap", "about": "These values are gathered from the members' own records, and the series may have further members that aren't given here. A pair of members is compared in the methods that have both. The methods disagree on it if two put it in opposite orders, each by more than any stated margin, and it's otherwise too close to tell if one is within that margin. Signs are counted likewise. A percentage is null where the mean size is within the margin. Agreement between methods doesn't show that they're right.", "quantities": [{"quantity": "the donor level, at which it stops being positive, in eV below the conduction-band bottom", "methods_and_checks": ["Each member is one guest atom in a supercell at one k-point, corrected for the cell's size, and usually by a larger cell in r²SCAN, which in narrow gaps has four. With VASP its structures were searched for in PBEsol and relaxed in r²SCAN, with rVV10 where that is named. The hybrids HSE06 and DD-RSH-CAM, in our DFT code, start mainly from those and from each other's, and r²SCAN's levels are set against HSE06's band edges, so the three aren't independent. Spin–orbit coupling is left out. Where an element has several sites, members may be on different ones. A value that isn't settled is left out, and the members' own records have further doubts. On 104 measured levels r²SCAN was 14% of the gap off on average, which passed our mark. It missed on 3d metals on a site and in Ge. On 105 measured levels HSE06 was 13% of the gap off on average, which passed our mark. It missed on 3d metals on a site, on interstitials and in Ge. On 98 measured levels DD-RSH-CAM was 16% of the gap off on average, which passed our mark. It missed on 3d metals on a site, on interstitials, in Ge, on single acceptors, on interstitial hydrogen and on 3d metals. The tests of the method as it's run here weren't blind: the calculation, and our rules for which values count, were refined after results on those cases had been seen, though nothing was fitted to them. In earlier blind tests against measurement, all three passed our mark on hydrogen and missed it on single donors, and r²SCAN passed it on 3d metals and missed it on single acceptors. A level in the gap is never negative, so the tally of signs says nothing here."], "members": [{"member": "La2O3 (Ia-3)", "r²SCAN": 0.84, "HSE06": 0.89, "DD-RSH-CAM": 1.28}, {"member": "La2O3 (P-3m1)", "note": "It is (+1/−1) in HSE06 and DD-RSH-CAM. At a charge of +3 the larger supercell gave no usable energy for its lowest state.", "r²SCAN": 0.94, "HSE06": 0.91, "DD-RSH-CAM": 1.24}, {"member": "LaAlO3 (R-3c)", "r²SCAN": 1.9, "HSE06": 2.11, "DD-RSH-CAM": 2.43}], "agreement": {"margin": 0.05, "all methods": {"on_each_member's_sign": {"agree": 3, "disagree": 0}, "on_each_pair's_order": {"agree": 2, "disagree": 0, "too_close_to_tell": 1}}, "HSE06 against r²SCAN": {"on_each_member's_sign": {"agree": 3, "disagree": 0}, "on_each_pair's_order": {"agree": 2, "disagree": 0, "too_close_to_tell": 1}, "mean_difference": 0.0767, "mean_absolute_difference_as_percent_of_the_mean_size": 7.9, "mean_absolute_difference_in_changes_between_members_as_percent_of_their_mean_size": 22.6}, "DD-RSH-CAM against r²SCAN": {"on_each_member's_sign": {"agree": 3, "disagree": 0}, "on_each_pair's_order": {"agree": 2, "disagree": 0, "too_close_to_tell": 1}, "mean_difference": 0.423, "mean_absolute_difference_as_percent_of_the_mean_size": 34.5, "mean_absolute_difference_in_changes_between_members_as_percent_of_their_mean_size": 21.7}}}, {"quantity": "the acceptor level, at which it turns negative, in eV above the valence-band top", "methods_and_checks": ["Each member is one guest atom in a supercell at one k-point, corrected for the cell's size, and usually by a larger cell in r²SCAN, which in narrow gaps has four. With VASP its structures were searched for in PBEsol and relaxed in r²SCAN, with rVV10 where that is named. The hybrids HSE06 and DD-RSH-CAM, in our DFT code, start mainly from those and from each other's, and r²SCAN's levels are set against HSE06's band edges, so the three aren't independent. Spin–orbit coupling is left out. Where an element has several sites, members may be on different ones. A value that isn't settled is left out, and the members' own records have further doubts. On 104 measured levels r²SCAN was 14% of the gap off on average, which passed our mark. It missed on 3d metals on a site and in Ge. On 105 measured levels HSE06 was 13% of the gap off on average, which passed our mark. It missed on 3d metals on a site, on interstitials and in Ge. On 98 measured levels DD-RSH-CAM was 16% of the gap off on average, which passed our mark. It missed on 3d metals on a site, on interstitials, in Ge, on single acceptors, on interstitial hydrogen and on 3d metals. The tests of the method as it's run here weren't blind: the calculation, and our rules for which values count, were refined after results on those cases had been seen, though nothing was fitted to them. In earlier blind tests against measurement, all three passed our mark on hydrogen and missed it on single donors, and r²SCAN passed it on 3d metals and missed it on single acceptors. A level in the gap is never negative, so the tally of signs says nothing here."], "members": [{"member": "La2O3 (Ia-3)", "r²SCAN": 4.46, "HSE06": 4.56, "DD-RSH-CAM": 5.51}, {"member": "La2O3 (P-3m1)", "note": "It is (+1/−1) in HSE06 and DD-RSH-CAM. At a charge of +3 the larger supercell gave no usable energy for its lowest state.", "r²SCAN": 4.36, "HSE06": 4.32, "DD-RSH-CAM": 4.99}, {"member": "LaAlO3 (R-3c)", "r²SCAN": 4.9, "HSE06": 4.95, "DD-RSH-CAM": 5.74}], "agreement": {"margin": 0.05, "all methods": {"on_each_member's_sign": {"agree": 3, "disagree": 0}, "on_each_pair's_order": {"agree": 3, "disagree": 0}}, "HSE06 against r²SCAN": {"on_each_member's_sign": {"agree": 3, "disagree": 0}, "on_each_pair's_order": {"agree": 3, "disagree": 0}, "mean_difference": 0.0367, "mean_absolute_difference_as_percent_of_the_mean_size": 1.4, "mean_absolute_difference_in_changes_between_members_as_percent_of_their_mean_size": 25.9}, "DD-RSH-CAM against r²SCAN": {"on_each_member's_sign": {"agree": 3, "disagree": 0}, "on_each_pair's_order": {"agree": 3, "disagree": 0}, "mean_difference": 0.84, "mean_absolute_difference_as_percent_of_the_mean_size": 18.4, "mean_absolute_difference_in_changes_between_members_as_percent_of_their_mean_size": 77.8}}}, {"quantity": "formation energy from the elements at 0 K, with the Fermi level in mid-gap, in eV", "methods_and_checks": ["The guest comes from its element at 0 K, and any atom that it replaces returns to its own, so no compound limits their chemical potentials. The Fermi level is in the middle of HSE06's gap, and each method has its own lowest charge there. The elements have r²SCAN's structures and magnetic orders in each method, but for weak moments and moves worth under 0.05 eV, and any change that r²SCAN found in a larger supercell is added in each. Unless it's noted otherwise, the r²SCAN and rev-vdW-DF2 values are VASP's, shifted by our DFT code's difference from it on single points in r²SCAN. The HSE06 value comes from the same code and supercells as its levels, with no dispersion forces. The rev-vdW-DF2 value comes from single points in VASP on r²SCAN's structures and spins, at each charge within 0.5 eV of the lowest in r²SCAN. HSE06's and rev-vdW-DF2's formation energies haven't been checked against measurements."], "members": [{"member": "La2O3 (Ia-3)", "note": "HSE06's value rests on elemental La and Nb, and a hybrid is poorly suited to a metal with partly filled d bands.", "r²SCAN": 1.07, "HSE06": 1.11, "rev-vdW-DF2": 1.41}, {"member": "La2O3 (P-3m1)", "note": "HSE06's value rests on elemental La and Nb, and a hybrid is poorly suited to a metal with partly filled d bands. At a charge of +3 the larger supercell gave no usable energy for its lowest state.", "r²SCAN": 1.64, "HSE06": 1.5, "rev-vdW-DF2": 2.0}, {"member": "LaAlO3 (R-3c)", "note": "HSE06's value rests on elemental La and Nb, and a hybrid is poorly suited to a metal with partly filled d bands.", "r²SCAN": 5.09, "HSE06": 5.07, "rev-vdW-DF2": 5.08}], "agreement": {"margin": 0.1, "all methods": {"on_each_member's_sign": {"agree": 3, "disagree": 0}, "on_each_pair's_order": {"agree": 3, "disagree": 0}}, "HSE06 against r²SCAN": {"on_each_member's_sign": {"agree": 3, "disagree": 0}, "on_each_pair's_order": {"agree": 3, "disagree": 0}, "mean_difference": -0.04, "mean_absolute_difference_as_percent_of_the_mean_size": 2.6, "mean_absolute_difference_in_changes_between_members_as_percent_of_their_mean_size": 4.5}, "rev-vdW-DF2 against r²SCAN": {"on_each_member's_sign": {"agree": 3, "disagree": 0}, "on_each_pair's_order": {"agree": 3, "disagree": 0}, "mean_difference": 0.23, "mean_absolute_difference_as_percent_of_the_mean_size": 9.1, "mean_absolute_difference_in_changes_between_members_as_percent_of_their_mean_size": 9.2}}}]}